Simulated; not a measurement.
{"formula": "Zn2SiS4", "space_group": "I-42m", "property": "lattice thermal conductivity", "of": {"temperature_K": 300}, "method": {"name": "the phonons' Boltzmann equation with three-phonon, four-phonon and isotope scattering, and wave-like tunnelling between branches, on forces from r²SCAN", "program": "The DFT code, phono3py 4.13 and FourPhonon 1.3, with our own scripts for the force constants", "known_error": "In our test of r²SCAN near 300 K on 44 crystals that are bonded in three dimensions, it lay typically 13% above single crystals' measured values and 50% above polycrystals', and one in ten was off by a factor of 2."}, "notes": ["The conductivity is a mean over directions, for the perfect lattice as it is at 0 K, whether or not that survives to this temperature.", "The force constants were fitted to the forces in 148 randomly displaced supercells, with Born charges found by perturbation theory with r²SCAN.", "The strongest bonds set the cubic forces' share, which says little of a loosely held atom.", "The carriers' medians are weighted by the heat that each mode carries, and that of the free path needn't be the product of the other two. These medians follow whichever modes still carry the heat, so more scattering can raise them.", "Branches are counted from the lowest at each wavevector.", "The phonons' mesh has 1,694 wavevectors, and a listed mode's share of the heat is that of all its equivalent wavevectors together. The modes nearest Γ also stand for the longer waves that the mesh misses, so their shares, and those of the lowest frequencies, depend on the mesh.", "Tunnelling between branches is in the conductivity, and is left out of the shares of the heat and of the medians.", "The grains' walls are taken to scatter every phonon. The values by axis within one grain include tunnelling.", "The crystal is taken as perfectly ordered, and any mixing of its elements on one kind of site, as in a solid solution, would usually lower the conductivity, and greatly if their masses differ widely.", "Wavevectors q are in the reciprocal axes of the conventional cell.", "The remaining notes are on the crystal's structure and ground state.", "The gap in r²SCAN is typically 20 to 30% too narrow, by our tests."], "values": {"conductivity_W_per_m_K": 13, "conductivity_by_axis_W_per_m_K": {"a": 12, "b": 12, "c": 16}, "isotopically_pure_conductivity_W_per_m_K": 14, "conductivity_in_100_nm_grains_W_per_m_K": 5.1, "conductivity_by_axis_within_one_100_nm_grain_W_per_m_K": {"a": 4.4, "b": 4.4, "c": 6.4}, "frequency_below_which_heat_is_carried_in_100_nm_grains_cm-1": {"50%": 62, "90%": 91}, "percent_of_heat_by_the_lowest_three_branches_in_100_nm_grains": 91, "lattice_thermal_diffusivity_mm2_per_s": 7.7, "isochoric_heat_capacity_MJ_per_m3_K": 1.73, "heat_carriers": {"median_free_path_nm": 180, "median_speed_km_per_s": 2.8, "median_lifetime_ps": 48, "percent_of_heat_capacity_that_carries_half_the_heat": 0.68}, "frequency_below_which_heat_is_carried_cm-1": {"50%": 48, "90%": 79}, "percent_of_heat_by_frequency_cm-1": {"0 to 20": 11, "20 to 30": 15, "30 to 40": 12, "40 to 50": 12, "50 to 60": 15, "60 to 70": 16, "70 to 80": 8, "80 to 90": 5, "over 90": 4}, "percent_of_heat_by_branch": {"1": 38, "2": 29, "3": 29, "4": 1, "5": 1, "6": 1, "7 to 21": 1}, "modes_that_carry_the_most_heat": [{"branch": 3, "at": "q = (1/11, 0, 1/7)", "equivalent_wavevectors": 8, "frequency_cm-1": 41, "speed_km_per_s": 5.3, "lifetime_ps": 86, "percent_of_heat": 3.9}, {"branch": 3, "at": "q = (1/11, 0, 0)", "equivalent_wavevectors": 4, "frequency_cm-1": 27, "speed_km_per_s": 4.7, "lifetime_ps": 160, "percent_of_heat": 3.5}, {"branch": 1, "at": "q = (1/11, 0, 1/7)", "equivalent_wavevectors": 8, "frequency_cm-1": 17, "speed_km_per_s": 2.3, "lifetime_ps": 340, "percent_of_heat": 2.9}, {"branch": 1, "at": "q = (1/11, 0, 0)", "equivalent_wavevectors": 4, "frequency_cm-1": 16, "speed_km_per_s": 2.8, "lifetime_ps": 350, "percent_of_heat": 2.8}, {"branch": 3, "at": "q = (0, 0, 1/7)", "equivalent_wavevectors": 2, "frequency_cm-1": 24, "speed_km_per_s": 4.9, "lifetime_ps": 270, "percent_of_heat": 2.7}, {"branch": 2, "at": "q = (1/11, 0, 0)", "equivalent_wavevectors": 4, "frequency_cm-1": 19, "speed_km_per_s": 3.5, "lifetime_ps": 220, "percent_of_heat": 2.7}, {"branch": 2, "at": "q = (1/11, 0, 1/7)", "equivalent_wavevectors": 8, "frequency_cm-1": 26, "speed_km_per_s": 3.5, "lifetime_ps": 130, "percent_of_heat": 2.5}, {"branch": 3, "at": "q = (1/11, 1/11, 0)", "equivalent_wavevectors": 4, "frequency_cm-1": 38, "speed_km_per_s": 4.7, "lifetime_ps": 130, "percent_of_heat": 2.4}], "heat_capacity_weighted_anharmonic_linewidth_percent_of_frequency": 1.6, "cubic_forces_at_classical_thermal_displacements_percent_of_harmonic": 17, "four_phonon_percent_of_heat_carrying_phonons_scattering": 11, "tunnelling_percent_of_conductivity": 1}, "structure": {"cell": {"a": 5.47, "c": 9.676}, "sites": [["Zn", "4d", 0, 0.5, 0.25], ["Si", "2a", 0, 0, 0], ["S", "8i", 0.2352, 0.2352, 0.1146]], "relaxed_in": "r²SCAN", "starting_structure": "a calculated one, made by putting other elements into a structure from the Materials Project or the Crystallography Open Database and relaxing it with the learned potential PET-OMat"}, "ground_state": {"method": "r²SCAN", "program": "dft", "energy_above_hull_meV_per_atom": 5, "magnetic_order": "none"}, "notes_on_the_results": {"notes": ["The conductivity would be 12% higher without four-phonon scattering, and 1% lower in the relaxation-time approximation.", "Our own correction for the longest sound waves, which phono3py's mesh samples poorly, gives 13% of the conductivity.", "By the fitted force constants, the lowest optical mode at Γ is 103 cm⁻¹, moving the atoms mostly along c, with 91% of its kinetic energy on Zn; and the lowest mode of the waves that double the cell, at q = (1/2, 0, 1/2), is 63 cm⁻¹, with 56% of its kinetic energy on Zn and 35% on S. A mode can be low because its atoms are heavy, so these shares needn't show which atom is held most loosely.", "A separate calculation of its harmonic spectrum, by frozen waves, found no imaginary mode at its own wavevectors."]}, "run_times": {"this_property": ["Drawing of randomly displaced supercells: 2 s on 4 vCPUs (Intel Xeon).", "r²SCAN single point, 152 runs: from 4 s (21 atoms, 12 k-points) to 47 s (28 atoms, 12 k-points) on 4 vCPUs, summing to 36 min.", "r²SCAN DFPT permittivity and Born charges with their ground state (7 atoms, 75 k-points, further k-points of its own for the field's response): 15 s on 4 vCPUs (Intel Xeon 6975P-C).", "phono3py and FourPhonon, phonon Boltzmann transport with three-phonon scattering and randomly sampled four-phonon processes, after a fit of force constants to given forces (7 atoms, 1,694 three-phonon q-points): 4.8 min on 16 vCPUs (AMD EPYC).", "Together these used 3.7 vCPU-hours."]}}